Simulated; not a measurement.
{"material": "amorphous Si₅₃B₂₂Ca₁₈Y₇ oxynitride with 30% N", "nominal_atomic_percent": {"B": 8.96, "Ca": 7.33, "N": 17.79, "O": 41.5, "Si": 21.58, "Y": 2.85}, "how_its_cells_were_made": "The learned potential PET-MAD-S 1.6 cooled 6 melts of about 101 atoms (starting temperature 4000 to 4400 K) at 110 to 120 K/ps, with its pressure corrected to DFT's, to 45% of their starting temperature, and then to 300 K in a few ps. VASP, in r²SCAN+rVV10 without spin, then relaxed each glass's atoms and volume at 0 K. Springs kept the hot anions from pairing. So fast a quench leaves more disorder than a real glass has, and the composition may really crystallise or unmix.", "cell": "Number 4 of 6. One cell's values scatter about the glass's.", "atoms_in_the_cell": {"B": 9, "Ca": 8, "N": 18, "O": 41, "Si": 21, "Y": 3}, "structure": {"method": "A learned potential's quench, last relaxed in r²SCAN+rVV10 by our DFT code.", "cubic_cell_side_angstrom": 10.696, "positions_angstrom": {"B": [[6.38, 6.13, 8.91], [10.0, 7.91, 1.53], [8.97, 5.79, 2.96], [6.86, 2.47, 1.7], [3.74, 6.13, 4.43], [10.3, 3.83, 2.16], [3.41, 9.68, 0.31], [1.16, 10.51, 5.99], [7.24, 0.55, 5.24]], "Ca": [[3.19, 3.01, 6.39], [9.46, 0.57, 7.85], [0.55, 4.86, 8.14], [3.52, 0.56, 3.43], [3.76, 3.97, 2.35], [7.35, 10.69, 10.68], [9.84, 1.05, 3.1], [3.97, 10.27, 8.11]], "N": [[0.95, 4.0, 5.81], [10.37, 2.74, 1.19], [7.01, 2.82, 8.34], [7.34, 2.86, 0.38], [9.95, 2.66, 7.48], [8.8, 7.94, 6.02], [0.45, 8.36, 2.18], [8.38, 5.62, 4.29], [9.01, 7.11, 2.21], [2.43, 9.84, 5.96], [3.68, 6.93, 5.71], [5.14, 5.89, 8.16], [7.38, 0.56, 6.63], [6.15, 0.98, 4.38], [9.2, 4.09, 9.53], [9.3, 4.76, 2.06], [5.85, 3.02, 2.45], [2.91, 9.6, 1.65]], "O": [[0.5, 6.16, 3.85], [4.58, 6.26, 3.42], [0.47, 10.64, 0.94], [2.76, 5.1, 4.25], [4.73, 1.6, 7.21], [7.08, 7.92, 3.85], [9.32, 2.89, 4.85], [6.69, 3.54, 5.04], [9.17, 1.24, 10.0], [3.37, 5.94, 10.24], [4.12, 2.75, 4.38], [7.99, 9.62, 2.05], [2.01, 4.1, 0.59], [2.4, 8.01, 3.87], [8.14, 10.59, 4.34], [2.48, 1.97, 1.8], [7.3, 7.1, 8.83], [0.91, 1.25, 5.86], [2.78, 4.41, 8.15], [6.62, 7.44, 1.22], [0.59, 6.06, 10.24], [8.38, 4.6, 6.76], [10.66, 9.84, 6.38], [9.72, 8.15, 0.16], [1.02, 7.47, 6.09], [6.7, 5.18, 9.9], [0.35, 10.02, 9.16], [0.67, 3.76, 3.11], [5.58, 9.92, 2.6], [6.11, 0.16, 8.82], [4.77, 3.66, 9.81], [1.1, 10.69, 3.44], [1.31, 1.86, 10.01], [6.44, 6.82, 6.04], [7.57, 1.27, 2.1], [5.02, 8.5, 7.37], [2.22, 6.41, 1.77], [8.56, 9.5, 9.05], [2.67, 10.39, 10.02], [10.36, 7.77, 8.2], [4.52, 9.05, 10.61]], "Si": [[1.16, 4.74, 4.35], [3.98, 4.95, 9.05], [8.19, 4.14, 5.18], [10.34, 8.2, 6.56], [2.43, 8.18, 5.55], [6.26, 1.36, 7.68], [9.95, 8.8, 9.37], [9.1, 2.72, 10.61], [1.4, 2.6, 0.81], [5.72, 2.6, 4.09], [10.63, 2.68, 5.97], [1.36, 7.18, 2.95], [1.32, 9.84, 2.11], [1.93, 5.7, 0.29], [7.59, 8.06, 2.32], [7.76, 7.05, 5.07], [6.95, 0.02, 3.08], [8.6, 3.51, 8.01], [6.41, 3.54, 9.8], [1.16, 0.26, 10.21], [4.99, 6.99, 6.8]], "Y": [[8.66, 5.95, 0.05], [7.14, 8.92, 7.49], [4.61, 8.03, 1.95]]}}, "density": {"method": "The volume that VASP's r²SCAN+rVV10 gave after the learned potential's quench.", "known_error": "It was 4% from the measured density (root mean square) in 45 oxide glasses and dense films.", "g_per_cm3": 2.96}, "thermal_conductivity": {"method": "Calculated by the harmonic theory of Allen and Feldman, in r²SCAN+rVV10 without spin, by our plane-wave PAW DFT code. That relaxed the cell's atoms again at its volume, to 0.003 eV/Å, and found its force constants by perturbation theory, at 500 eV and Γ. They were interpolated to 4×4×4 wavevectors, with the long-ranged forces of the Born charges. A mode's diffusivity sums its couplings to the others by the heat flux, and we gave that sum's delta function a Gaussian's standard deviation of 1.5 meV, which is four spacings of the lower half of the modes. The modes have Bose–Einstein statistics, and the structure is frozen at every temperature. Anharmonicity, the long free paths of sound waves, any electrons' heat and a film's interfaces are left out.", "known_error": "It usually reads low, and it failed its check on films. For about 55 bulk oxide glasses at room temperature, it gave a median 0.8 of the measured value, and 0.65 to 1.1 for eight in ten. About a quarter of those were measured as diffusivities, which we multiplied by our own heat capacities. For 19 oxide and nitride films the median was 0.8 too, but that range was 0.5 to 1.6, and it predicted the changes between one laboratory's films no better than assuming none. In–Zn and In–Ga–Zn oxides read 0.45 to 0.75, and no oxide of Hf or Zr could be checked. Other temperatures are nearly unchecked, and the cold values can be much lower still, as Si₃N₄'s was at 100 K.", "at_300_k_w_per_m_k": 0.878, "along_x_y_and_z_at_300_k_w_per_m_k": [0.824, 0.885, 0.926], "by_temperature_w_per_m_k": {"100 K": 0.414, "150 K": 0.593, "200 K": 0.719, "250 K": 0.811, "300 K": 0.878, "400 K": 0.97, "500 K": 1.03, "600 K": 1.06}}, "dielectric_response": {"method": "Perturbation theory in r²SCAN+rVV10 by our DFT code, on a shifted 2×2×2 mesh, with the ions' part from the harmonic modes at Γ. One soft mode can dominate that part in a cell.", "known_error": "These weren't themselves checked against measurements. In 356 oxide cells both constants were a median 2% above those of a method in VASP, whose static constant erred by about 25% against measured oxides. That one was 1.6 to 1.8 times too high for five of nine films with much La or Zr, and only 0.4 to 0.6 of the four highest measured constants, those of Nb₂O₅, SrTa₂O₆, LaLuO₃ and a bismuth borate.", "electronic_dielectric_constant": 3.08, "static_dielectric_constant": 9.32, "mean_born_charges_e": {"B": 2.1, "Ca": 2.43, "N": -2.19, "O": -1.88, "Si": 3.21, "Y": 3.63}}, "run_times": ["r²SCAN+rVV10 relaxation, perturbation theory with a field and Allen–Feldman sums in our DFT code (100 atoms): 422 s on 16 vCPUs (AMD EPYC)."]}